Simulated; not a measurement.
{"formula": "Ca2MgSbO6", "space_group": "P2_1/c", "property": "relaxed structure and formation energy", "method": {"name": "r²SCAN", "program": "dft", "known_error": "On oxides and halides in our tests, it missed measured formation enthalpies by 0.07 eV per atom and volumes by 1% on average. Its competing phases and elements may have used one too. Put on one zero, their energies agreed within 0.13 meV per atom in nine of ten, but about one magnetic run in fifty ended in another state."}, "notes": ["A learned potential took the relaxation's first steps, and DFT finished it. No distortion of lower symmetry was looked for, except any that an order of spins or orbitals brings, so the crystal may be unstable against one.", "The values with spin–orbit coupling rest on a further run, with no atom moved and the spins started along c. All the others leave it out.", "The hull is built from a list of measured and predicted phases of these elements, in the same method. Most of those were relaxed by a learned potential and then loosely by DFT, which in a few left the potential's cell as it was.", "The states at the Fermi level are averaged over about 0.1 eV.", "A label such as O1 counts that element's sites, in the structure's order.", "The formation energy is relative to fcc Ca, hcp Mg, rhombohedral Sb and O₂ molecules.", "Our list of phases has no other structure of this formula, so none was compared.", "r²SCAN can give a metal moments that are too large, or that the real one lacks, and can choose the wrong order."], "caution": "Some of these results are doubtful; see the notes after them.", "values": {"formation_energy_eV_per_atom": -2.463, "energy_above_hull_meV_per_atom": 75, "cohesive_energy_eV_per_atom": 5.01, "band_gap_eV": 0.0, "states_at_fermi_level_per_eV_per_atom": 0.45, "unenhanced_sommerfeld_coefficient_mJ_per_K2_per_mol_of_atoms": 1.06, "density_g_per_cm3": 4.47, "volume_Å3_per_atom": 11.96, "magnetic_order": "ferromagnetic", "kind_of_order_is_decided_in_this_method": false, "net_moment_μB_per_formula_unit": 1.0, "formation_energy_with_spin_orbit_eV_per_atom": -2.459, "band_gap_with_spin_orbit_eV": 0.0, "states_at_fermi_level_with_spin_orbit_per_eV_per_atom": 0.45, "dimensions_of_bonding": 3, "is_polar": false, "nearest_neighbours_Å": {"Sb–O": 1.97, "Mg–O": 2.06, "Ca–O": 2.35}, "neighbours": {"Ca": "8 O at 2.35 to 2.83 Å [1 more O at 3.21 Å]", "Mg": "6 O (2 at 2.06, 2 at 2.08 and 2 at 2.10 Å) [MgO₆ octahedron, angles 87 to 93°]", "Sb": "6 O (2 at 1.97 and 4 at 1.98 Å) [SbO₆ octahedron]", "O1": "1 Sb at 1.98 Å, 1 Mg at 2.08 Å and 3 Ca (1 at 2.37, 1 at 2.58 and 1 at 2.70 Å)", "O2": "1 Sb at 1.98 Å, 1 Mg at 2.10 Å and 3 Ca (1 at 2.37, 1 at 2.54 and 1 at 2.83 Å)", "O3": "1 Sb at 1.97 Å, 1 Mg at 2.06 Å and 2 Ca at 2.35 and 2.43 Å"}, "shortest_distances_of_other_pairs_Å": {"Ca–Mg": 3.16, "Ca–Sb": 3.2, "Ca–Ca": 3.8, "Mg–Sb": 3.87}, "lowest_mixture_of_other_formulas": [{"formula": "Ca2Sb2O7", "space_group": "Imma", "share_of_atoms": 0.55, "formation_energy_eV_per_atom": -2.36, "structure_is_from": "the Materials Project"}, {"formula": "MgO", "space_group": "Fm-3m", "share_of_atoms": 0.2, "formation_energy_eV_per_atom": -2.973, "structure_is_from": "the Materials Project"}, {"formula": "CaO2", "space_group": "C2/c", "share_of_atoms": 0.15, "formation_energy_eV_per_atom": -2.161, "structure_is_from": "OQMD"}, {"formula": "CaO", "space_group": "Fm-3m", "share_of_atoms": 0.1, "formation_energy_eV_per_atom": -3.219, "structure_is_from": "the Materials Project"}], "energy_above_that_mixture_meV_per_atom": 75}, "structure": {"cell": {"a": 5.478, "b": 5.64, "c": 9.398, "beta": 124.52}, "sites": [["Ca", "4e", 0.2288, 0.053, 0.7459], ["Mg", "2a", 0, 0, 0], ["Sb", "2d", 0.5, 0, 0.5], ["O", "4e", 0.1646, 0.2001, 0.4531], ["O", "4e", 0.2503, 0.7161, 0.4465], ["O", "4e", 0.3516, 0.0304, 0.2546]], "relaxed_in": "r²SCAN", "before_relaxation": {"source": "a calculated one from the Alexandria database", "space_group": "P2_1/c", "cell": {"a": 5.538, "b": 5.694, "c": 9.555, "beta": 124.63}, "sites": [["Ca", "4e", 0.2317, 0.0518, 0.747], ["Mg", "2a", 0, 0, 0], ["Sb", "2d", 0.5, 0, 0.5], ["O", "4e", 0.1629, 0.2, 0.4523], ["O", "4e", 0.2491, 0.7149, 0.4456], ["O", "4e", 0.3537, 0.034, 0.2556]]}}, "notes_on_the_results": {"notes": ["Through its 8 O, Ca shares faces with 1 Mg and 1 Sb, edges with 4 Ca, 2 Mg and 2 Sb, and corners with 6 Ca, 1 Mg and 1 Sb. Through its 6 O, Mg shares faces with 2 Ca, edges with 4 Ca, and corners with 2 Ca and 6 Sb. Through its 6 O, Sb shares faces with 2 Ca, edges with 4 Ca, and corners with 2 Ca and 6 Mg.", "The magnetic order is undecided, since the lowest states are too close to rank with confidence.", "The crystal's carriers and moments are those of holes in its anions' p bands. A functional without exact exchange spreads such holes too far, and so can a hybrid on the same symmetric structure. A real crystal would probably trap them, on single anions or in bonds between two, and not be a magnetic metal."]}, "run_times": {"relaxation_and_ground_state": ["The learned potential PET-MAD, first guess at the structure, which DFT may not use (20 atoms): 11 s on 4 vCPUs (Intel Xeon).", "r²SCAN single point (20 atoms, 36 k-points, spin-polarised): 19 s on 4 vCPUs (AMD EPYC).", "r²SCAN single point, 22 runs: from 7 s (20 atoms, 120 k-points, light settings) to 85 s (40 atoms, 210 k-points, spin-polarised) on 16 vCPUs (AMD EPYC), summing to 7.7 min.", "r²SCAN relaxation (20 atoms, 168 k-points, spin-polarised, 6 steps): 30 s on 16 vCPUs (AMD EPYC).", "r²SCAN single point with band energies, 2 runs (20 atoms, 420 k-points, spin-polarised): 37 s (bands at 20 k-points) and 60 s (bands at 272 k-points) on 16 vCPUs (AMD EPYC).", "r²SCAN single point with density of states (20 atoms, 72 k-points, 576-point k-mesh for the density of states, spin-polarised): 29 s on 16 vCPUs (AMD EPYC).", "r²SCAN+SOC single point with density of states (20 atoms, 72 k-points, 576-point k-mesh for the density of states): 4.4 min on 16 vCPUs (AMD EPYC).", "Together these used 4.0 vCPU-hours."]}}